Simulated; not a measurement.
{"formula": "LaMg7", "space_group": "P-6m2", "property": "plasma frequency and Fermi velocity", "method": {"name": "r²SCAN", "program": "The DFT code and BoltzTraP2 26.3.1", "known_error": "In our tests on 28 metals, its plasma frequencies missed the measured ones by 13% in the median and were mostly too high, most of all in the magnets Fe and FeSn, at 1.7 and 2.6 times the measured."}, "notes": ["BoltzTraP2 interpolated the bands from 520 irreducible k-points. The sums over the Fermi surface are at 300 K, without spin–orbit coupling. The plasma frequency is Drude's, unscreened. All electrons are taken to have one mean free path λ, which isn't calculated. Correlations that make electrons heavier are left out."], "structure": {"cell": {"a": 6.74, "c": 5.197}, "sites": [["La", "1a", 0, 0, 0], ["Mg", "1d", "1/3", "2/3", 0.5], ["Mg", "3j", 0.5059, 0.4941, 0], ["Mg", "3k", 0.8252, 0.1748, 0.5]], "relaxed_in": "r²SCAN", "starting_structure": "a calculated one from the Alexandria database"}, "values": {"plasma_frequency_eV": 3.62, "rms_fermi_velocity_1e5_m_per_s": 4.36, "resistivity_times_mean_free_path_1e-16_ohm_m2": 18.8, "lowest_plasma_frequency_eV": 3.29, "highest_plasma_frequency_eV": 3.78, "resistivity_times_mean_free_path_along_best_axis_1e-16_ohm_m2": 17.6, "resistivity_times_mean_free_path_along_worst_axis_1e-16_ohm_m2": 21.7}, "ground_state": {"method": "r²SCAN", "program": "dft", "energy_above_hull_meV_per_atom": 130, "magnetic_order": "none"}, "notes_on_the_results": {"notes": ["The plasma frequency is 3.78 eV in the ab plane and 3.29 along c, with a root mean square of 3.62. On their own k-mesh, these sums have 0.67 states per eV and atom at the Fermi level.", "The resistivity times λ is 17.6 × 10⁻¹⁶ Ω m² in the ab plane and 21.7 along c, with a harmonic mean of 18.8."]}, "run_times": {"this_property": ["r²SCAN single point with band energies, 2 runs (8 atoms, 288 k-points): 21 s (bands at 40 k-points) and 26 s (bands at 98 k-points) on 4 vCPUs (Intel Xeon).", "r²SCAN single point with band energies, 5 runs (8 atoms, 288 k-points): from 8 s to 27 s (both of those: bands at 320 k-points) on 16 vCPUs, summing to 81 s.", "BoltzTraP2, band interpolation and Boltzmann transport, 4 runs (8 atoms, 7 bands): from 5 s (98 irreducible k-points) to 11 s (520 irreducible k-points) on 4 vCPUs (AMD EPYC), summing to 31 s.", "Together these used 27 vCPU-minutes."]}}